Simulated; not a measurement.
{"formula": "BeAs2", "space_group": "C2/c", "property": "point defect", "of": {"defect": "Be vacancy", "site": ["Be", "8f", 0.0826, 0.1862, 0.0755]}, "method": {"name": "HSE06 supercell at one k-point, with the atoms held where r²SCAN left them after a search in PBEsol, and corrected for its size", "program": "VASP 6.6.1, with our DFT code for the band gap and the permittivities, and pydefect 0.10.1 for the correction", "known_error": "This sort of defect wasn't checked systematically, but donors' levels deeper than 0.1 eV were 0.3 eV from measured ones on average, and anion vacancies' 0.5 eV."}, "caution": "Some of these results are doubtful; see the notes after them.", "structure": {"cell": {"a": 10.694, "b": 10.692, "c": 8.369, "beta": 108.61}, "sites": [["Be", "8f", 0.0826, 0.1862, 0.0755], ["Be", "8f", 0.17, 0.4389, 0.4242], ["As", "4e", 0, 0.0746, 0.25], ["As", "4e", 0, 0.5503, 0.25], ["As", "8f", 0.0798, 0.3125, 0.5705], ["As", "8f", 0.1691, 0.0627, 0.9273], ["As", "8f", 0.2381, 0.3122, 0.2504]], "relaxed_in": "r²SCAN", "starting_structure": "a guess, made by putting other elements into another crystal's structure, and relaxing or resizing it with learned potentials"}, "values": {"host_band_gap_eV": 1.01, "stable_charges": [0, -1, -2], "further_charges_may_be_stable": true, "transition_levels": [{"charges": "0/-1", "above_valence_band_eV": null, "below_conduction_band_eV": null}, {"charges": "-1/-2", "above_valence_band_eV": null, "below_conduction_band_eV": null}]}, "ground_state": {"method": "r²SCAN", "program": "our DFT code", "energy_above_hull_meV_per_atom": 0, "magnetic_order": "none"}, "notes_on_the_results": {"notes": ["Charges from +2 to −2 were calculated, in a supercell of 48 atoms whose images lie 9.9 Å apart. There, at one mean-value k-point, away from Γ, VASP relaxed 16 defect structures with PBEsol, and then, with r²SCAN, the best at each charge that the defect held. A relaxation stops, often at its first step in the second functional, once it is predicted to gain under 4 meV more in the first or 8 meV in the second, and that gain is counted. One that runs out of steps may have up to 50 meV left. The size correction (after Kumagai and Oba) uses a static permittivity of 11.5 to 12.0 by axis. Of two sites it is on the one that is lowest at a charge of 0, by 0.03 eV in PBEsol. Its other charges were started only there, and on another site its levels may differ.", "VASP then ran HSE06 on three of the defect's structures and on the perfect cell, with the atoms held. Those are the states that were stable in r²SCAN or might become so, and the hybrid hasn't tested any other charge. The valence-band top is the perfect cell's highest level, moved by r²SCAN's step from its k-point to the true top, and the gap of 1.0 eV is HSE06's by our DFT code.", "A carrier is widely spread in the hybrid. In so small a cell its exchange with itself and the size correction then make its level too deep, so that isn't settled. In our tests such acceptors came out 0.15 to 0.35 eV deeper than measured.", "As the Fermi level rises through the gap, the defect's charge goes from 0 to −1, then −2. (0/−1) isn't settled, and came out 0.25 eV above the valence-band top and 0.77 eV below the conduction-band bottom. (−1/−2) isn't settled, and came out 0.65 eV above the valence-band top and 0.37 eV below the conduction-band bottom. No positive state was found to be stable in the gap.", "Counting from the valence-band top, the study from r²SCAN's energies, in the same gap, has (0/−1) at 0.08 eV; (−1/−2) at 0.44 eV.", "At a charge of 0, its 4 nearest As (at first 2.21 to 2.27 Å away) move by 0.1 to 0.3 Å inwards. At a charge of −1, with one unpaired electron and 43% of the atoms' spin on two As, its 4 nearest As (at first 2.21 to 2.27 Å away) move about 0.15 Å inwards. At a charge of −2, its 4 nearest As (at first 2.21 to 2.27 Å away) move about 0.15 Å inwards.", "At a charge of 0 a carrier has a wide orbital, which in so small a cell gains up to 0.14 eV too much by exchange with itself, so it may be bound that much less.", "The study in r²SCAN has these doubts, which the hybrid hasn't tested. Two or more of the vacancy's holes can bond the anions around it in many ways, and the search began from few of those. In our tests on cations' vacancies a wider one lowered some states by over 1 eV, and changed the stable charges of 25 of 38, mostly by adding a positive one low in the gap. So at the charges that hold that many holes the energy may be too high, and a stable charge or a level may be missing or wrong.", "The remaining notes are on the crystal's structure and ground state.", "At its size, the gap in r²SCAN is typically 20 to 40% too narrow, by our tests, and can be under half the real one."]}, "run_times": {"this_property": ["Our DFT code, r²SCAN single point (24 atoms, 18 k-points): 17 s on 4 vCPUs (AMD EPYC).", "Our DFT code, HSE06 single point with band energies, 2 runs (24 atoms, 45 k-points): 4.1 min (bands at 2 k-points) and 4.5 min (bands at 1 k-point) on 32 vCPUs (AMD EPYC).", "Our DFT code, r²SCAN single point with band energies (24 atoms, 45 k-points, bands at 4 k-points): 12 s on 16 vCPUs (AMD EPYC).", "Our DFT code, r²SCAN DFPT Γ-point phonons, permittivity and Born charges with their ground state (24 atoms, 100 k-points, further k-points of its own for the field's response): 5.8 min on 16 vCPUs (AMD EPYC).", "pydefect, finite-size charge corrections, 16 runs: 2 s each on 4 vCPUs (Intel Xeon), summing to 32 s.", "Its runs, timed or not, include those on the perfect crystal, and the semilocal search for the defect's structures."]}}